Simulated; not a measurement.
{"formula": "C10H10Cl2N6O", "space_group": "P-1", "property": "effective masses", "method": {"name": "r²SCAN+rVV10 without spin–orbit coupling or phonons, as the bare bands' conductivity masses, averaged over each edge's carriers at 300 K", "program": "The DFT code and BoltzTraP2 26.3.1"}, "notes": ["A carrier's mass is the harmonic mean over directions.", "The distance to the next band is the least at one k-point, among the states within 0.1 eV of the edge.", "A density-of-states mass gives the effective density of states at 300 K, and can lie under the conductivity mass where a band isn't parabolic.", "Values are capped at 50 mₑ. A heavier mass is only rough, and the interpolation's noise can make it far too light.", "Coordinates of k are in the reciprocal axes of the conventional cell.", "The remaining notes are on the crystal's structure and ground state.", "In a crystal of molecules, the gap in r²SCAN+rVV10 was typically 35 to 45% narrower than by G₀W₀ in our tests."], "structure": {"cell": {"a": 7.295, "b": 7.397, "c": 12.006, "alpha": 95.37, "beta": 92.89, "gamma": 112.03}, "sites": [["C", "2i", 0.0818, 0.0453, 0.3699], ["C", "2i", 0.092, 0.1152, 0.6645], ["C", "2i", 0.1004, 0.2479, 0.4029], ["C", "2i", 0.0951, 0.3311, 0.9236], ["C", "2i", 0.152, 0.3658, 0.038], ["C", "2i", 0.1916, 0.4734, 0.8552], ["C", "2i", 0.3008, 0.5393, 0.0873], ["C", "2i", 0.3044, 0.1469, 0.6732], ["C", "2i", 0.3456, 0.6464, 0.9039], ["C", "2i", 0.3975, 0.6803, 0.0188], ["H", "2i", -0.0267, 0.1971, 0.8889], ["H", "2i", 0.1105, 0.552, 0.7021], ["H", "2i", 0.2115, 0.5767, 0.5272], ["H", "2i", 0.3042, 0.6449, 0.4122], ["H", "2i", 0.3364, 0.0599, 0.6042], ["H", "2i", 0.34, 0.5637, 0.177], ["H", "2i", 0.3458, 0.0998, 0.751], ["H", "2i", 0.3934, 0.3027, 0.6729], ["H", "2i", 0.4037, 0.3378, 0.4488], ["H", "2i", 0.5165, 0.8164, 0.0539], ["O", "2i", 0.0475, 0.707, 0.6032], ["N", "2i", 0.0255, 0.2599, 0.6925], ["N", "2i", 0.1436, 0.4463, 0.7383], ["N", "2i", 0.1764, 0.8059, 0.3225], ["N", "2i", 0.2393, 0.9897, 0.3627], ["N", "2i", 0.2837, 0.3769, 0.4381], ["N", "2i", 0.321, 0.5736, 0.4785], ["Cl", "2i", 0.0272, 0.1891, 0.1224], ["Cl", "2i", 0.475, 0.8153, 0.8176]], "relaxed_in": "r²SCAN+rVV10", "starting_structure": "a measured one from the Crystallography Open Database"}, "values": {"electron_mass_mₑ": 9.2, "electron_masses_by_direction_mₑ": {"at 24° from the normal to the ac plane": 5.4, "at 15° from [10−1]": 10, "at 8° from [1−11]": 24}, "electron_density_of_states_mass_mₑ": 8.7, "effective_density_of_conduction_states_at_300_K_per_cm3": 6.4e+20, "conduction_bottom_at": "near k = (−0.03, 0.13, 0.12)", "distance_to_the_next_conduction_band_eV": 0.0, "hole_mass_mₑ": 27, "hole_masses_by_direction_mₑ": {"at 26° from [110]": 18, "at 10° from [01−1]": 23, "at 18° from [1−1−1]": "over 50"}, "hole_density_of_states_mass_mₑ": 11, "effective_density_of_valence_states_at_300_K_per_cm3": 8.7e+20, "valence_top_at": "zone-boundary point k = (0, 0.5, 0)", "distance_to_the_next_valence_band_eV": 0.23}, "ground_state": {"method": "r²SCAN+rVV10", "program": "dft", "energy_above_hull_meV_per_atom": 357, "magnetic_order": "none"}, "notes_on_the_results": {"notes": ["Holes, whose edge lies at the zone-boundary point k = (0, 0.5, 0): 17.9 mₑ at 26° from [110], 23.2 at 10° from [01−1] and 78 at 18° from [1−1−1], with a harmonic mean of 26.8. Their density-of-states mass, with all bands and valleys, is 10.6 mₑ. At the edge's own wavevector, the next band lies 0.40 eV lower. Among the states within 0.1 eV of the edge, that vertical distance falls to about 0.23 eV."], "on_the_method": {"known_error": "We have no test on crystals of molecules or on bands as narrow as its electrons' and holes', whose masses depend strongly on the functional, and whose real carriers often hop as small polarons."}}, "run_times": {"this_property": ["r²SCAN+rVV10 single point with band energies, 6 runs (58 atoms, 18 k-points): from 20 s (bands at 1 k-point) to 2.3 min (bands at 320 k-points) on 16 vCPUs, summing to 6.4 min.", "BoltzTraP2, band interpolation and Boltzmann transport (58 atoms, 8 bands, 426 irreducible k-points): 5 s on 4 vCPUs (Intel Xeon).", "Together these used 1.7 vCPU-hours."]}}